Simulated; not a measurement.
{"formula": "Y3SiTe2", "space_group": "C2/c", "property": "band gap", "method": {"name": "HSE06, without phonons or spin–orbit coupling, but for the values that name the coupling", "program": "dft", "known_error": "In our tests HSE06 closed several narrow gaps, of up to 0.3 eV, and an optical one of 0.75 eV. A zero can also be false where the real crystal has a lower symmetry."}, "notes": ["The calculation keeps the crystal's symmetry, so it could miss a gap that needs orbitals or charges to order, or atoms to pair."], "values": {"band_gap_eV": 0.0, "band_gap_with_spin_orbit_eV": 0.0}, "structure": {"cell": {"a": 7.508, "b": 12.785, "c": 7.364, "beta": 109.68}, "sites": [["Y", "4c", 0.25, 0.25, 0], ["Y", "8f", 0.2155, 0.0733, 0.4952], ["Si", "4e", 0, 0.9104, 0.25], ["Te", "4e", 0, 0.259, 0.25], ["Te", "4e", 0, 0.5809, 0.25]], "relaxed_in": "r²SCAN+rVV10", "starting_structure": "a calculated one from the Alexandria database"}, "ground_state": {"method": "r²SCAN+rVV10", "program": "dft", "energy_above_hull_meV_per_atom": 20, "band_gap_eV": 0.0, "band_gap_with_spin_orbit_eV": 0.0, "magnetic_order": "none"}, "notes_on_the_results": {"notes": ["When HSE06 is made self-consistent with spin–orbit coupling, there is still no gap.", "The remaining notes are on the crystal's structure and ground state.", "The crystal lies 20 meV per atom above another structure of this formula, one built by analogy with a form of Nd₃SiTe₂, in space group Fddd."]}, "run_times": {"this_property": ["HSE06 single point with band energies (12 atoms, 60 k-points, bands at 5 k-points): 29 s on 16 vCPUs (AMD EPYC).", "r²SCAN+SOC single point with band energies (12 atoms, 100 k-points, with a search for the band edges over many further k-points): 57 s on 16 vCPUs (Intel Xeon).", "HSE06+SOC single point with band energies (12 atoms, 60 k-points, bands at 4 k-points): 6.0 min on 32 vCPUs (Intel Xeon).", "r²SCAN single point (12 atoms, 3×3×3 k-mesh): 12 s on 4 vCPUs (Intel Xeon).", "r²SCAN single point (12 atoms, 288 k-points): 20 s on 16 vCPUs (Intel Xeon).", "r²SCAN single point with band energies (12 atoms, 135 k-points, bands at 209 k-points): 26 s on 16 vCPUs (Intel Xeon).", "Together these used 3.8 vCPU-hours."]}}